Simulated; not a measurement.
{"formula": "SrBe2H6", "space_group": "C2/m", "property": "Bader charges", "method": {"name": "r²SCAN, with Bader's analysis of the density", "program": "our DFT code", "known_error": "In our tests on over 100 crystals, our DFT code's and VASP's mean charges of an element differed by 0.01 e in the median, and by about 0.3 e at most, in perchlorates, where our DFT code's match a calculation with all the electrons."}, "notes": ["A Bader charge is not an oxidation state: in a salt it's usually smaller, and in an alloy it also counts how the atoms share the space.", "Our own script averages the atoms' charges, and gives any maximum of the density on a bond between two like atoms of a non-metal or metalloid to those atoms.", "The remaining notes are on the crystal's structure and ground state.", "The gap in r²SCAN is typically 20 to 30% too narrow, by our tests."], "structure": {"cell": {"a": 5.149, "b": 7.536, "c": 4.509, "beta": 100.33}, "sites": [["Sr", "2a", 0, 0, 0], ["Be", "4h", 0, 0.3628, 0.5], ["H", "4i", 0.3114, 0, 0.5687], ["H", "8j", 0.1268, 0.2788, 0.761]], "relaxed_in": "r²SCAN", "starting_structure": "a calculated one from the Alexandria database"}, "values": {"mean_charges_e": {"Sr": 1.61, "Be": 1.64, "H": -0.81}, "mean_basin_volumes_Å3": {"Sr": 18.8, "Be": 2.0, "H": 10.5}}, "ground_state": {"method": "r²SCAN", "program": "our DFT code", "energy_above_hull_meV_per_atom": 41, "magnetic_order": "none"}, "run_times": {"this_property": ["Our DFT code, r²SCAN single point with Bader charges (9 atoms, 490 k-points): 19 s on 4 vCPUs (Intel Xeon)."]}}